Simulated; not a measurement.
{"series": "SnSSe (S–Sn–Se from the bottom) on one layer, antiparallel, on a common lattice", "what_changes": "the lower layer", "about": "These values are gathered from the members' own records, and the series may have further members that aren't given here. A pair of members is compared in the methods that have both. The methods disagree on it if two put it in opposite orders, each by more than any stated margin, and it's otherwise too close to tell if one is within that margin. Signs are counted likewise. A percentage is null where the mean size is within the margin. Agreement between methods doesn't show that they're right.", "quantities": [{"quantity": "the size of the change in the potential's step between the two hollow stackings, in mV", "methods_and_checks": ["Plane-wave PAW DFT in VASP, for free-standing layers with static nuclei, each in its method's own structure. Any values in HSE06 or the RPA are instead single points on the r²SCAN+rVV10 structures. Each layer's type of structure is assumed, and it may never have been made in that form. r²SCAN+rVV10's steps are 10% off measured ones in bilayers and 20% in thicker stacks, for BN and dichalcogenides. It puts MoS₂'s above those of WS₂, MoSe₂ and WSe₂, where the one study of all four puts it lowest. Barriers, binding energies and gaps weren't checked against measurements, and the one wall's width that was is 51% too large. "], "members": [{"member": "GaSe", "r²SCAN+rVV10": 2.9, "LDA": 25.9, "HSE06-D3(BJ)": 1.6}, {"member": "HfSe₂", "note": "In rev-vdW-DF2, rev-vdW-DF2 with spin–orbit coupling, optB86b-vdW and LDA a gap is under 0.15 eV, or closed. So small a gap is rough, since the k-mesh and the smearing can move it by a few hundredths of an eV or more. Its own record lists a doubt.", "r²SCAN+rVV10": 96.9, "LDA": 175.7, "HSE06-D3(BJ)": 76.6}, {"member": "PtSe₂", "note": "In rev-vdW-DF2, rev-vdW-DF2 with spin–orbit coupling, optB86b-vdW and LDA a gap is under 0.15 eV, or closed. So small a gap is rough, since the k-mesh and the smearing can move it by a few hundredths of an eV or more. Its own record lists a doubt.", "r²SCAN+rVV10": 184.1, "LDA": 261.8, "HSE06-D3(BJ)": 154.3}, {"member": "SnSSe (Se–Sn–S from the bottom)", "r²SCAN+rVV10": 37.2, "LDA": 99.1, "HSE06-D3(BJ)": 26.4}, {"member": "SnSSe (S–Sn–Se from the bottom)", "r²SCAN+rVV10": 31.5, "LDA": 88.6, "HSE06-D3(BJ)": 25.6}, {"member": "SnSe₂", "r²SCAN+rVV10": 42.8, "LDA": 108.3, "HSE06-D3(BJ)": 33.7}, {"member": "SnS₂", "r²SCAN+rVV10": 23.8, "LDA": 73.6, "HSE06-D3(BJ)": 17.4}, {"member": "ZrSe₂", "note": "In rev-vdW-DF2, rev-vdW-DF2 with spin–orbit coupling, optB86b-vdW and LDA a gap is under 0.15 eV, or closed. So small a gap is rough, since the k-mesh and the smearing can move it by a few hundredths of an eV or more. Its own record lists a doubt.", "r²SCAN+rVV10": 112.2, "LDA": 203.9, "HSE06-D3(BJ)": 89.3}, {"member": "ZrS₂", "r²SCAN+rVV10": 49.1, "LDA": 93.9, "HSE06-D3(BJ)": 32.3}], "agreement": {"margin": 1.0, "all methods": {"on_each_member's_sign": {"agree": 9, "disagree": 0}, "on_each_pair's_order": {"agree": 32, "disagree": 3, "too_close_to_tell": 1}}, "LDA against r²SCAN+rVV10": {"on_each_member's_sign": {"agree": 9, "disagree": 0}, "on_each_pair's_order": {"agree": 34, "disagree": 2}, "mean_difference": 61.1, "mean_absolute_difference_as_percent_of_the_mean_size": 94.8, "mean_absolute_difference_in_changes_between_members_as_percent_of_their_mean_size": 38.9}, "HSE06-D3(BJ) against r²SCAN+rVV10": {"on_each_member's_sign": {"agree": 9, "disagree": 0}, "on_each_pair's_order": {"agree": 34, "disagree": 1, "too_close_to_tell": 1}, "mean_difference": -13.7, "mean_absolute_difference_as_percent_of_the_mean_size": 21.2, "mean_absolute_difference_in_changes_between_members_as_percent_of_their_mean_size": 17.7}}}, {"quantity": "the barrier to sliding out of the lower hollow, in meV per cell"}, {"quantity": "the binding energy, in meV/Å²"}, {"quantity": "the spacing in the lower hollow, in Å", "methods_and_checks": ["Plane-wave PAW DFT in VASP, for free-standing layers with static nuclei, each in its method's own structure. Any values in HSE06 or the RPA are instead single points on the r²SCAN+rVV10 structures. Each layer's type of structure is assumed, and it may never have been made in that form. r²SCAN+rVV10's steps are 10% off measured ones in bilayers and 20% in thicker stacks, for BN and dichalcogenides. It puts MoS₂'s above those of WS₂, MoSe₂ and WSe₂, where the one study of all four puts it lowest. Barriers, binding energies and gaps weren't checked against measurements, and the one wall's width that was is 51% too large. "], "members": [{"member": "GaSe", "r²SCAN+rVV10": 3.117, "LDA": 2.825}, {"member": "HfSe₂", "note": "In rev-vdW-DF2, rev-vdW-DF2 with spin–orbit coupling, optB86b-vdW and LDA a gap is under 0.15 eV, or closed. So small a gap is rough, since the k-mesh and the smearing can move it by a few hundredths of an eV or more. Its own record lists a doubt.", "r²SCAN+rVV10": 3.085, "LDA": 2.824}, {"member": "PtSe₂", "note": "In rev-vdW-DF2, rev-vdW-DF2 with spin–orbit coupling, optB86b-vdW and LDA a gap is under 0.15 eV, or closed. So small a gap is rough, since the k-mesh and the smearing can move it by a few hundredths of an eV or more. Its own record lists a doubt.", "r²SCAN+rVV10": 3.04, "LDA": 2.743}, {"member": "SnSSe (Se–Sn–S from the bottom)", "r²SCAN+rVV10": 3.001, "LDA": 2.681}, {"member": "SnSSe (S–Sn–Se from the bottom)", "r²SCAN+rVV10": 3.07, "LDA": 2.696}, {"member": "SnSe₂", "r²SCAN+rVV10": 3.046, "LDA": 2.656}, {"member": "SnS₂", "r²SCAN+rVV10": 3.027, "LDA": 2.719}, {"member": "ZrSe₂", "note": "In rev-vdW-DF2, rev-vdW-DF2 with spin–orbit coupling, optB86b-vdW and LDA a gap is under 0.15 eV, or closed. So small a gap is rough, since the k-mesh and the smearing can move it by a few hundredths of an eV or more. Its own record lists a doubt.", "r²SCAN+rVV10": 3.054, "LDA": 2.781}, {"member": "ZrS₂", "r²SCAN+rVV10": 3.026, "LDA": 2.774}], "agreement": {"margin": 0.005, "all methods": {"on_each_member's_sign": {"agree": 9, "disagree": 0}, "on_each_pair's_order": {"agree": 24, "disagree": 9, "too_close_to_tell": 3}}, "LDA against r²SCAN+rVV10": {"on_each_member's_sign": {"agree": 9, "disagree": 0}, "on_each_pair's_order": {"agree": 25, "disagree": 9, "too_close_to_tell": 2}, "mean_difference": -0.307, "mean_absolute_difference_as_percent_of_the_mean_size": 10.1, "mean_absolute_difference_in_changes_between_members_as_percent_of_their_mean_size": 135.1}}}, {"quantity": "the gap in the hollow that is lower in r²SCAN+rVV10, in eV", "methods_and_checks": ["Plane-wave PAW DFT in VASP, for free-standing layers with static nuclei, each in its method's own structure. Any values in HSE06 or the RPA are instead single points on the r²SCAN+rVV10 structures. Each layer's type of structure is assumed, and it may never have been made in that form. r²SCAN+rVV10's steps are 10% off measured ones in bilayers and 20% in thicker stacks, for BN and dichalcogenides. It puts MoS₂'s above those of WS₂, MoSe₂ and WSe₂, where the one study of all four puts it lowest. Barriers, binding energies and gaps weren't checked against measurements, and the one wall's width that was is 51% too large. "], "members": [{"member": "GaSe", "r²SCAN+rVV10": 0.674, "LDA": 0.417, "HSE06": 1.089}, {"member": "HfSe₂", "note": "In rev-vdW-DF2, rev-vdW-DF2 with spin–orbit coupling, optB86b-vdW and LDA a gap is under 0.15 eV, or closed. So small a gap is rough, since the k-mesh and the smearing can move it by a few hundredths of an eV or more. Its own record lists a doubt.", "r²SCAN+rVV10": 0.496, "LDA": 0.033, "HSE06": 0.883}, {"member": "PtSe₂", "note": "In rev-vdW-DF2, rev-vdW-DF2 with spin–orbit coupling, optB86b-vdW and LDA a gap is under 0.15 eV, or closed. So small a gap is rough, since the k-mesh and the smearing can move it by a few hundredths of an eV or more. Its own record lists a doubt.", "r²SCAN+rVV10": 0.674, "LDA": 0.312, "HSE06": 1.043}, {"member": "SnSSe (Se–Sn–S from the bottom)", "r²SCAN+rVV10": 1.196, "LDA": 0.711, "HSE06": 1.616}, {"member": "SnSSe (S–Sn–Se from the bottom)", "r²SCAN+rVV10": 1.082, "LDA": 0.72, "HSE06": 1.461}, {"member": "SnSe₂", "r²SCAN+rVV10": 0.855, "LDA": 0.485, "HSE06": 1.212}, {"member": "SnS₂", "r²SCAN+rVV10": 1.197, "LDA": 0.726, "HSE06": 1.622}, {"member": "ZrSe₂", "note": "In rev-vdW-DF2, rev-vdW-DF2 with spin–orbit coupling, optB86b-vdW and LDA a gap is under 0.15 eV, or closed. So small a gap is rough, since the k-mesh and the smearing can move it by a few hundredths of an eV or more. Its own record lists a doubt.", "r²SCAN+rVV10": 0.49, "LDA": 0.037, "HSE06": 0.878}, {"member": "ZrS₂", "r²SCAN+rVV10": 1.232, "LDA": 0.742, "HSE06": 1.651}]}]}